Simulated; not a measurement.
{"material": "amorphous Zn₅₀Ge₃₀In₂₀ oxide", "nominal_atomic_percent": {"Ge": 12.5, "In": 8.33, "O": 58.33, "Zn": 20.83}, "how_its_cells_were_made": "The learned potential PET-MAD-S 1.6 cooled 6 melts of about 97 atoms (starting temperature 3300 to 3600 K) at 73 to 80 K/ps, with its pressure corrected to DFT's, to 45% of their starting temperature, and then to 300 K in a few ps. VASP, in r²SCAN+rVV10 without spin, then relaxed each glass's atoms and volume at 0 K. Springs kept the hot anions from pairing. So fast a quench leaves more disorder than a real glass has, and the composition may really crystallise or unmix.", "cell": "Number 2 of 6. One cell's values scatter about the glass's.", "atoms_in_the_cell": {"Ge": 12, "In": 8, "O": 56, "Zn": 20}, "structure": {"method": "A learned potential's quench, last relaxed in r²SCAN+rVV10 by our DFT code.", "cubic_cell_side_angstrom": 10.674, "positions_angstrom": {"Ge": [[8.03, 8.44, 4.99], [0.42, 9.71, 5.47], [3.26, 6.27, 6.75], [7.9, 5.33, 10.67], [1.56, 4.36, 1.12], [9.74, 3.53, 8.74], [4.75, 3.6, 7.09], [6.91, 5.09, 4.92], [10.03, 7.66, 0.68], [0.67, 5.86, 8.99], [3.62, 2.87, 10.01], [2.75, 0.11, 7.57]], "In": [[0.16, 1.77, 4.44], [9.81, 5.11, 5.84], [5.02, 5.52, 9.99], [5.94, 10.42, 5.71], [6.57, 6.95, 7.71], [9.18, 2.29, 1.14], [0.56, 0.47, 9.55], [3.87, 1.47, 4.2]], "O": [[0.12, 5.68, 4.01], [0.5, 0.67, 0.93], [2.1, 2.82, 0.31], [10.38, 6.31, 7.49], [4.46, 0.05, 7.36], [0.02, 3.81, 1.73], [7.19, 0.66, 7.15], [7.88, 3.93, 1.04], [4.9, 7.46, 9.32], [1.54, 5.61, 10.59], [2.54, 4.89, 2.49], [9.04, 9.18, 0.9], [2.28, 6.41, 8.24], [5.95, 8.76, 1.87], [3.42, 3.74, 8.48], [2.11, 10.42, 5.98], [6.92, 5.25, 9.13], [7.32, 1.03, 1.61], [9.03, 6.32, 1.17], [8.34, 4.36, 4.23], [3.83, 7.91, 6.73], [7.67, 10.01, 4.2], [4.24, 1.27, 10.07], [1.17, 8.13, 5.29], [7.76, 6.08, 6.14], [3.17, 7.79, 3.28], [2.87, 5.54, 5.25], [8.99, 3.46, 7.18], [9.63, 2.06, 9.7], [6.36, 10.26, 10.09], [0.73, 4.06, 8.46], [2.15, 9.69, 8.83], [0.4, 10.37, 3.83], [0.59, 8.05, 1.85], [4.31, 10.06, 4.49], [3.94, 0.56, 2.09], [5.91, 1.57, 4.55], [5.82, 2.73, 8.18], [8.25, 7.36, 3.66], [7.82, 7.98, 9.01], [9.26, 1.9, 3.18], [0.03, 7.49, 9.74], [4.79, 5.46, 7.29], [9.48, 4.98, 9.71], [6.15, 3.81, 5.85], [0.61, 3.48, 5.6], [6.5, 6.37, 0.7], [6.65, 8.45, 6.12], [9.74, 9.99, 8.73], [2.04, 2.19, 3.5], [9.41, 8.85, 6.09], [5.77, 5.84, 3.81], [1.85, 1.49, 8.23], [3.57, 2.75, 6.05], [4.49, 3.96, 0.39], [10.41, 0.59, 6.15]], "Zn": [[3.09, 8.72, 5.12], [10.65, 9.91, 2.08], [6.72, 7.02, 2.51], [5.7, 0.8, 8.69], [8.17, 9.81, 9.81], [7.55, 9.84, 2.23], [9.43, 5.05, 2.72], [7.32, 2.6, 6.92], [6.11, 8.35, 10.59], [1.18, 7.24, 3.52], [8.91, 0.03, 7.12], [2.19, 1.32, 1.69], [9.57, 7.98, 8.08], [1.84, 3.09, 7.09], [4.24, 9.32, 2.65], [3.23, 8.17, 8.71], [5.51, 0.79, 0.87], [7.44, 1.66, 3.54], [3.87, 6.02, 3.5], [1.65, 4.31, 4.15]]}}, "density": {"method": "The volume that VASP's r²SCAN+rVV10 gave after the learned potential's quench.", "known_error": "It was 4% from the measured density (root mean square) in 45 oxide glasses and dense films.", "g_per_cm3": 5.45}, "thermal_conductivity": {"method": "Calculated by the harmonic theory of Allen and Feldman, in r²SCAN+rVV10 without spin, by our plane-wave PAW DFT code. That relaxed the cell's atoms again at its volume, to 0.003 eV/Å, and found its force constants by perturbation theory, at 500 eV and Γ. They were interpolated to 4×4×4 wavevectors, with the long-ranged forces of the Born charges. A mode's diffusivity sums its couplings to the others by the heat flux, and we gave that sum's delta function a Gaussian's standard deviation of 1 meV, which is four spacings of the lower half of the modes. The modes have Bose–Einstein statistics, and the structure is frozen at every temperature. Anharmonicity, the long free paths of sound waves, any electrons' heat and a film's interfaces are left out.", "known_error": "It usually reads low, and it failed its check on films. For about 55 bulk oxide glasses at room temperature, it gave a median 0.8 of the measured value, and 0.65 to 1.1 for eight in ten. About a quarter of those were measured as diffusivities, which we multiplied by our own heat capacities. For 19 oxide and nitride films the median was 0.8 too, but that range was 0.5 to 1.6, and it predicted the changes between one laboratory's films no better than assuming none. In–Zn and In–Ga–Zn oxides read 0.45 to 0.75, and no oxide of Hf or Zr could be checked. Other temperatures are nearly unchecked, and the cold values can be much lower still, as Si₃N₄'s was at 100 K.", "at_300_k_w_per_m_k": 0.685, "along_x_y_and_z_at_300_k_w_per_m_k": [0.709, 0.655, 0.692], "by_temperature_w_per_m_k": {"100 K": 0.407, "150 K": 0.523, "200 K": 0.599, "250 K": 0.65, "300 K": 0.685, "400 K": 0.728, "500 K": 0.751, "600 K": 0.765}}, "dielectric_response": {"method": "Perturbation theory in r²SCAN+rVV10 by our DFT code, on a shifted 2×2×2 mesh, with the ions' part from the harmonic modes at Γ. One soft mode can dominate that part in a cell.", "known_error": "These weren't themselves checked against measurements. In 356 oxide cells both constants were a median 2% above those of a method in VASP, whose static constant erred by about 25% against measured oxides. That one was 1.6 to 1.8 times too high for five of nine films with much La or Zr, and only 0.4 to 0.6 of the four highest measured constants, those of Nb₂O₅, SrTa₂O₆, LaLuO₃ and a bismuth borate.", "electronic_dielectric_constant": 3.83, "static_dielectric_constant": 12.2, "mean_born_charges_e": {"Ge": 3.42, "In": 3.21, "O": -1.95, "Zn": 2.12}}, "run_times": ["r²SCAN+rVV10 relaxation, perturbation theory with a field and Allen–Feldman sums in our DFT code (96 atoms): 501 s on 16 vCPUs (AMD EPYC)."]}